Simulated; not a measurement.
{"formula": "CaZnGe2", "space_group": "P2_1/m", "property": "optical response and colour of a metal", "method": {"name": "r²SCAN", "program": "dft", "known_error": "In our tests on 21 metals, its reflectance near 633 nm missed the measured one by 4 percentage points in the median, but by 19 to 28 in copper, TiN and AuAl₂, and in an earlier test by 38 in VN."}, "notes": ["The spectrum is that of independent particles, without local fields or spin–orbit coupling. The free electrons' damping isn't calculated, but taken as 0.1 eV. The transitions between bands are smeared by 0.1 eV, and their lifetimes, which would smooth peaks and dips, are left out.", "A reflectance is a flat surface's at normal incidence, and the colour is that of its mirror reflection in daylight. They and ε are means over polarisations. The film is free-standing and has that mean ε, and the sunlight is AM1.5G. The sphere is far smaller than the wavelength, and a value for a range is a mean over photon energy. The dip is the lowest clear local minimum from 390 to 750 nm, and its place is only rough.", "The lowest plasmon is taken as the first energy at which ε₁ rises through zero with an ε₂ under 2, or under 5 if that zero is sharp. The strongest peak of energy loss can lie far higher. Over 8 eV ε₁ often grazes zero, so the plasmon can be many eV wide, and another zero could have counted. Its energy hasn't been tested against measurement."], "structure": {"cell": {"a": 4.599, "b": 4.051, "c": 9.169, "beta": 105.16}, "sites": [["Ca", "2e", 0.0849, 0.25, 0.2045], ["Zn", "2e", 0.3176, 0.25, 0.6581], ["Ge", "2e", 0.5439, 0.25, 0.9286], ["Ge", "2e", 0.7451, 0.25, 0.5097]], "relaxed_in": "r²SCAN", "starting_structure": "a calculated one from the Alexandria database"}, "values": {"unscreened_plasma_energy_of_free_electrons_eV": 4.9, "least_unscreened_plasma_energy_over_polarisations_eV": 2.86, "polarisation_of_plasmon_and_onset": "in the direction in which the crystal conducts best", "lowest_plasmon_eV": 14.16, "interband_onset_eV": null, "reflectance_percent": {"450 nm": 48, "550 nm": 46, "633 nm": 48, "650 nm": 48}, "permittivity_at_633_nm": {"ε1": 6.7, "ε2": 13}, "dip_in_reflectance": {"wavelength_nm": 540, "reflectance_percent": 46}, "interband_ε2": {"0.5 eV": 33, "0.75 eV": 20, "1 eV": 17, "1.25 eV": 15, "1.5 eV": 13, "2 eV": 13, "3 eV": 18, "5 eV": 7.8}, "colour_CIELAB": {"L*": 74, "a*": 1, "b*": -1, "C*": 2}, "sunlight_absorbed_by_an_opaque_piece_percent": 45, "daylight_through_a_10_nm_film_percent": 29, "width_of_hyperbolic_range_eV": 0.82, "absorption_of_a_small_sphere_in_water_um2_per_um3": {"400 to 700 nm": 14, "700 to 1350 nm": 5.6}, "mean_interband_ε2_from_800_to_2500_nm": 18}, "ground_state": {"method": "r²SCAN", "program": "dft", "energy_above_hull_meV_per_atom": 65, "magnetic_order": "none"}, "notes_on_the_results": {"notes": ["The free electrons' plasma energy is 4.90 eV (6.2 along a, 5.1 along b and 2.9 perpendicular to the ab plane). The plasmon is given for light polarised in the direction in which the crystal conducts best. That polarisation's ε₁ first rises through zero at 2.80 eV, but with an ε₂ of 11 that is too damped to count as a plasmon. The lowest zero that is sharp, or has little loss, is the plasmon at 14.16 eV.", "Up to 8 eV, the mean ε₂ of the transitions between bands has a local peak of 20 at 3.2 eV. For light polarised in the direction in which the crystal conducts best, the ε₂ of the transitions between bands is already over 1 at 0.3 eV, the lowest energy that is looked at, so no onset is given. A clear window, in which it stays under 1 just above the plasmon, is looked for only where the plasmon lies under 5 eV.", "At 633 nm, by axis, ε is −5.5 + 10i along a, 5.2 + 13i along b and 20 + 17i perpendicular to the ab plane. Depending on the polarisation, the reflectance runs from 41 to 56%, a contrast of 15 points.", "The absorption of a small sphere of it in water has no strong, clear peak between 0.5 and 5 eV, but rises to 63 μm² per μm³ by 5 eV. The sphere's plasmon needs ε₁ near −3.5 and a small ε₂.", "From 0.91 eV to 1.73 eV the crystal is hyperbolic: ε₁ is negative for one polarisation and positive for another, and in both larger in size than ε₂. The loss matters least at 1.22 eV, where ε is −24 + 19i at 4° from a and 13 + 10i nearly perpendicular to the ab plane. Its lower end is set by the positive ε₁, and just beyond it ε is 9.8 + 9.9i nearly perpendicular to the ab plane. Its upper end is set by the negative ε₁, and just beyond it ε is −10 + 10i along a."]}, "run_times": {"this_property": ["r²SCAN single point with independent-particle optics (8 atoms, 392 k-points, 196-point k-mesh for the optics, 110 bands, k·p interpolation between the k-points): 95 s on 4 vCPUs (AMD EPYC)."]}}